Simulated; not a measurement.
{"formula": "EuNbO3", "space_group": "Imma", "property": "plasma frequency and Fermi velocity", "method": {"name": "r²SCAN", "program": "The DFT code and BoltzTraP2 26.3.1", "known_error": "In our tests on 28 metals, its plasma frequencies missed the measured ones by 13% in the median and were mostly too high, most of all in the magnets Fe and FeSn, at 1.7 and 2.6 times the measured."}, "notes": ["BoltzTraP2 interpolated the bands from 244 irreducible k-points. The sums over the Fermi surface are at 300 K, without spin–orbit coupling. The plasma frequency is Drude's, unscreened. All electrons are taken to have one mean free path λ, which isn't calculated. Correlations that make electrons heavier are left out.", "These are the figures of the magnetic order that is given, and can change much with that order.", "The remaining notes are on the crystal's structure and ground state.", "r²SCAN puts Eu's filled 4f levels too high, which narrows the gap of a compound of divalent Eu or closes it, and its volume can be 5% too small.", "Without a U, r²SCAN can turn an insulating oxide or halide with moments into a metal.", "r²SCAN can choose the wrong magnetic order in a metal."], "caution": "The crystal's structure or ground state is in some doubt; see the notes after the results.", "structure": {"cell": {"a": 5.668, "b": 7.99, "c": 5.722}, "sites": [["Eu", "4e", 0, 0.25, 0.4931], ["Nb", "4a", 0, 0, 0], ["O", "4e", 0, 0.25, 0.9363], ["O", "8g", 0.25, 0.0339, 0.25]], "relaxed_in": "r²SCAN", "starting_structure": "a measured one from the Crystallography Open Database"}, "values": {"plasma_frequency_eV": 4.19, "rms_fermi_velocity_1e5_m_per_s": 5.1, "resistivity_times_mean_free_path_1e-16_ohm_m2": 14.8, "lowest_plasma_frequency_eV": 4.15, "highest_plasma_frequency_eV": 4.24, "resistivity_times_mean_free_path_along_best_axis_1e-16_ohm_m2": 14.5, "resistivity_times_mean_free_path_along_worst_axis_1e-16_ohm_m2": 15.0, "spin_polarisation_of_current_percent": -21}, "ground_state": {"method": "r²SCAN", "program": "dft", "energy_above_hull_meV_per_atom": 22, "magnetic_order": "ferromagnetic", "kind_of_order_is_decided_in_this_method": false}, "notes_on_the_results": {"notes": ["The plasma frequency is 4.24 eV along a, 4.18 along c and 4.15 along b, with a root mean square of 4.19.", "The resistivity times λ is 14.5 × 10⁻¹⁶ Ω m² along a, 15.0 along c and 15.0 along b, with a harmonic mean of 14.8.", "The mean plasma frequency is 2.63 eV for the majority spin and 3.26 eV for the minority spin, which add in squares. In these sums the two spins have 0.18 and 0.15 states per eV and atom, with root-mean-square velocities of 4.35 and 5.87 × 10⁵ m/s. With one relaxation time, the current's spin polarisation is 21%, in favour of the minority spin.", "The remaining notes are on the crystal's structure and ground state.", "The magnetic order is undecided, since the lowest states are too close to rank with confidence."]}, "run_times": {"this_property": ["r²SCAN single point with band energies, 3 runs (10 atoms, 864 k-points, spin-polarised): from 20 s (bands at 95 k-points) to 27 s (bands at 320 k-points) on 16 vCPUs (AMD EPYC), summing to 70 s.", "BoltzTraP2, band interpolation and Boltzmann transport, 2 runs (10 atoms, 6 bands): 4 s (95 irreducible k-points) and 5 s (244 irreducible k-points) on 4 vCPUs (AMD EPYC).", "Together these used 19 vCPU-minutes."]}}